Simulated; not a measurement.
{"formula": "CaMnSi", "space_group": "P4/nmm", "property": "magnetic ground state among collinear orders", "method": {"name": "r²SCAN", "program": "dft", "known_error": "On insulators without a U in our tests, it told rightly whether a magnet has a net moment or is an antiferromagnet in 124 of 135, missed measured ordered moments by 0.4 μB on average, and gave an order to 9 of 22 that really have none."}, "notes": ["The moments are spins alone, and a site's is that within a sphere whose radius is about 0.4 of its atom's shortest bond."], "caution": "Some of these results are doubtful; see the notes after them.", "structure": {"origin_choice": 2, "cell": {"a": 4.198, "c": 7.062}, "sites": [["Ca", "2c", 0.25, 0.25, 0.3326], ["Mn", "2a", 0.75, 0.25, 0], ["Si", "2c", 0.25, 0.25, 0.7908]], "relaxed_in": "r²SCAN", "starting_structure": "a measured one from the Crystallography Open Database"}, "values": {"magnetic_order": "antiferromagnetic", "kind_of_order_is_decided_in_this_method": true, "net_moment_μB_per_formula_unit": 0.0, "site_moments_μB": {"Mn": [3.75, -3.75]}, "list_of_orders": [{"order": "the ground state's order (spins opposed in all of the Mn–Mn pairs at 3.00 Å, none at 4.25 Å and all at 6.97 Å)", "energy_meV_per_magnetic_atom": -279}, {"order": "spins opposed in all of the Mn–Mn pairs at 3.00 Å, none at 4.25 Å and none at 6.97 Å", "energy_meV_per_magnetic_atom": -279}, {"order": "spins opposed in half of the Mn–Mn pairs at 3.00 Å, all at 4.25 Å and all at 6.97 Å", "energy_meV_per_magnetic_atom": -172}, {"order": "spins opposed in half of the Mn–Mn pairs at 3.00 Å, all at 4.25 Å and none at 6.97 Å", "energy_meV_per_magnetic_atom": -164}, {"order": "parallel spins", "energy_meV_per_magnetic_atom": 0}]}, "measured": ["The measured magnetic order is antiferromagnetic, by neutron diffraction (Welter et al., Solid State Communications, 1996).", "The measured ordered moment of its Mn atoms is about 3.3 μB, by neutron diffraction (Welter et al., Solid State Communications, 1996).", "A real order can be non-collinear, or repeat over a longer distance than any of the few arrangements that are calculated.", "An ordered moment that is measured by neutrons includes the orbital part, and in an antiferromagnet is lowered by zero-point fluctuations of the spins, while a calculated one is the spin within a sphere."], "ground_state": {"method": "r²SCAN", "program": "dft", "energy_above_hull_meV_per_atom": 0}, "notes_on_the_results": {"notes": ["By their coarse meshes of k-points, the list's energies can be several meV off.", "Spins are opposed in all of the Mn–Mn pairs at 2.97 Å and in none at 4.20 Å.", "This is the lowest state found from eight collinear starts. The list's distances and energies, per Mn, are from rougher runs with fewer k-points, on the structure relaxed from parallel spins. With the two compared states relaxed and with the full k-points, this state lies 297 meV per Mn below parallel spins. The list leaves out further states, from −143 up.", "Calculated moments can open a gap as narrow as this crystal's in one that is really a metal, as r²SCAN's do in TaSe₂, though a real gap may also be wider."]}}